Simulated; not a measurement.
{"formula": "BaCuAl", "space_group": "Pnma", "property": "Bader charges", "method": {"name": "r²SCAN, with Bader's analysis of the density", "program": "our DFT code", "known_error": "In our tests on over 100 crystals, our DFT code's and VASP's mean charges of an element differed by 0.01 e in the median, and by about 0.3 e at most, in perchlorates, where our DFT code's match a calculation with all the electrons."}, "notes": ["A Bader charge is not an oxidation state: in a salt it's usually smaller, and in an alloy it also counts how the atoms share the space.", "Our own script averages the atoms' charges, and gives any maximum of the density on a bond between two like atoms of a non-metal or metalloid to those atoms.", "Electrons between the atoms, as in an electride, count as an atom's unless the density has a maximum there."], "caution": "The crystal's structure or ground state is in some doubt; see the notes after the results.", "values": {"mean_charges_e": {"Ba": 1.17, "Cu": -1.74, "Al": 0.57}, "mean_basin_volumes_Å3": {"Ba": 30.6, "Cu": 31.1, "Al": 21.0}}, "structure": {"cell": {"a": 7.531, "b": 4.342, "c": 10.116}, "sites": [["Ba", "4c", 0.0401, 0.25, 0.1808], ["Cu", "4c", 0.3074, 0.25, 0.9235], ["Al", "4c", 0.1225, 0.25, 0.5233]], "relaxed_in": "r²SCAN", "starting_structure": "a calculated one from the Alexandria database"}, "ground_state": {"method": "r²SCAN", "program": "our DFT code", "energy_above_hull_meV_per_atom": 80, "magnetic_order": "none"}, "notes_on_the_results": {"notes": ["The remaining notes are on the crystal's structure and ground state.", "Another structure of this formula, one from Alexandria in space group P4/nmm, lies 36 meV per atom below the crystal."]}, "run_times": {"this_property": ["Our DFT code, r²SCAN single point with Bader charges (12 atoms, 270 k-points): 19 s on 16 vCPUs (Intel Xeon)."]}}